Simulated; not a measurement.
{"formula": "Be2B", "space_group": "Fm-3m", "property": "the elastic constants, and the bulk, shear and Young's moduli, in a hybrid", "method": {"name": "small strains in a hybrid, starting from the crystal as relaxed in r²SCANh", "program": "dft", "run_in": "r²SCANh", "as_run": ["The DFT code strained the relaxed crystal in r²SCANh. Its stresses are corrected for a coarse k-mesh by runs of r²SCAN. r²SCAN has next to no gap there, so that correction is rough. With unscreened exchange a metal's shear constants may be further off."], "in_general": "The crystal is strained slightly along each independent direction, in the hybrid that relaxed it and its own magnetic order. Each cell's atoms are relaxed on a coarse k-mesh, and r²SCAN's change of stress on a fine one corrects for that, except in a magnetic or correlated insulator, or where a strain nearly closes r²SCAN's gap. The moduli are Hill's means at 0 K. The DFT code relaxes the crystal and each strained cell's atoms, and gives the stresses. Our own scripts combine them and fit the constants."}, "caution": "Some of these results are doubtful; see the notes after them.", "values": {"bulk_modulus_in_GPa": 150, "shear_modulus_in_GPa": 114, "Young's_modulus_in_GPa": 272}, "structure": {"cell": {"a": 4.566}, "sites": [["Be", "8c", 0.25, 0.25, 0.25], ["B", "4a", 0, 0, 0]], "relaxed_in": "r²SCANh", "starting_structure": "a measured one from the Crystallography Open Database"}, "notes_on_the_results": {"notes": ["The DFT code strained the relaxed crystal in r²SCANh. Its stresses are corrected for a coarse k-mesh by runs of r²SCAN. r²SCAN has next to no gap there, so that correction is rough. With unscreened exchange a metal's shear constants may be further off.", "Elastic constants in GPa (atoms relaxed under strains of about 2%): C₁₁ = 261, C₁₂ = 94.0, C₄₄ = 139.", "A polycrystal, by Hill's mean: bulk modulus 150 GPa, shear modulus 114 GPa, Young's modulus 272 GPa, Poisson's ratio 0.20.", "With 1,331 k-points on the coarse mesh in place of 1,000, the bulk and shear moduli are 150 and 112 GPa, and single strains' stiffnesses move by up to 3%.", "Held at the hybrid's lattice and not its own, and with its atoms relaxed, r²SCAN gives a bulk modulus of 149 GPa and a shear modulus of 120 GPa."], "on_the_method": {"caveats": ["With 1,331 k-points on the coarse mesh in place of 1,000, the bulk and shear moduli are 150 and 112 GPa, and single strains' stiffnesses move by up to 3%."]}}, "run_times": {"this_calculation": ["r²SCAN relaxation in a fixed cell for the elastic constants (3 atoms, 23×23×23 k-mesh, 1 step): 6 s on 4 vCPUs (Intel Xeon).", "r²SCAN relaxation in a fixed cell for the elastic constants, 2 runs (3 atoms, 23×23×23 k-mesh, 3 steps): 12 to 15 s each on 16 vCPUs (Intel Xeon).", "r²SCANh relaxation in a fixed cell for the elastic constants, 2 runs (3 atoms, 10×10×10 k-mesh): 31 s (4 steps) and 39 s (2 steps) on 16 vCPUs (AMD EPYC).", "r²SCAN single point for the elastic constants, 6 runs (3 atoms): from 1 s (10×10×10 k-mesh) to 9 s (23×23×23 k-mesh) on 4 vCPUs, summing to 25 s.", "r²SCANh single point for the elastic constants, 2 runs (3 atoms, 11×11×11 k-mesh): 15 to 23 s each on 16 vCPUs.", "Together these used 38 vCPU-minutes."]}}